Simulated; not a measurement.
{"material": "amorphous W₅₂Ta₂₆Si₁₅P₇", "family": "amorphous metals", "design": {"base": "W", "second": "Si", "second_percent": 15, "third": "Ta", "third_percent": 26, "fourth": "P", "fourth_percent": 7}, "nominal_atomic_percent": {"P": 7.0, "Si": 15.0, "Ta": 26.0, "W": 52.0}, "method": "One cell of this glass, which learned potentials quenched from the melt and DFT then relaxed. One cell's values scatter about the glass's. So fast a quench leaves more disorder than a real glass has, and the composition may really crystallise or unmix. VASP then calculated the cells in r²SCAN at one k-point, without spin. A cell counts as relaxed if no force is over 0.15 eV/Å. For the moduli, our DFT code relaxed the atoms of this cell further, to a tolerance of 0.01 eV/Å, in r²SCAN at one k-point, at VASP's volume and with spin treated as in VASP. Atoms moved by up to 0.64 Å, so the moduli are of a slightly different structure from the other values'. Our DFT code then relaxed the atoms again under each of six strains, at ±1%. A cell gives no moduli if an atom then moves by over 0.15 Å. One k-point is coarse for a metal, so a finer mesh could move the moduli either way. The moduli are Voigt's averages, an upper bound. Neighbours are counted within the mean of their solid-angle shells (but within 0.4 Å of the sum of their covalent radii for a pair of B or P with B, Si, P or Ge), and their means are over the atoms. The mean bond length averages each kind of bond's median. The formation energy is from the elements' crystals and molecules, whose runs had their own cutoff and k-meshes, with no correction.", "check_against_measurements": {"summary": "Against measurements on amorphous metals, this method's mean error, and its root-mean-square error in a change, were: density 3% high and 9% (31 cases); Young's modulus 9% low and 17% (58 cases, and 2 with no value). Over amorphous materials of all sorts, they were 1% high and 2% for 50 bond lengths, and 1% high and 13% for 53 coordination numbers. No formation energy or thermal conductivity was compared. Magnetisations were compared almost only for alloys rich in Fe, Co and Ni. The spins start parallel, so a dilute alloy can keep a moment here and really be no ferromagnet, as Co₄₅Y₅₅ did, with 0.12 T. Moduli for which DFT relaxed the atoms under strain, as here, weren't compared with measurements. In those that were, a learned potential proposed how the atoms shift, which relaxes them less fully, and so gives stiffer values. So this record's method is probably further below measured moduli, on average, than that comparison shows.", "properties": {"density": {"bar": "missed, with an error in a change of 9%, against a bar of 5.5% and 80% for predicting no change", "least_change_taken_as_resolved": "10%"}, "Young's modulus": {"bar": "unchecked", "least_change_taken_as_resolved": "22%"}}}, "atoms_in_the_cell": {"P": 7, "Si": 15, "Ta": 25, "W": 51}, "density_g_per_cm3": 15.326, "youngs_modulus_gpa": 170.728, "mean_coordination": 12.306, "mean_bond_length_angstrom": 2.846, "formation_energy_ev_per_atom": 0.05, "bulk_modulus_gpa": 235.694, "shear_modulus_gpa": 61.89, "failures": [], "structure_from_the_learned_potential": {"cubic_cell_side_angstrom": 11.633, "positions_angstrom": {"P": [[7.5, 8.908, 9.586], [10.701, 7.167, 4.521], [7.717, 0.444, 5.622], [1.108, 9.744, 5.985], [6.101, 7.082, 0.899], [3.759, 6.849, 3.547], [9.812, 6.188, 9.191]], "Si": [[2.558, 8.585, 1.618], [2.116, 1.844, 2.357], [7.265, 7.331, 5.439], [4.416, 3.624, 6.824], [9.395, 4.15, 6.669], [10.005, 11.047, 7.799], [10.387, 1.245, 9.397], [4.106, 10.05, 11.538], [5.263, 4.502, 1.785], [6.952, 3.586, 3.443], [2.414, 5.255, 5.189], [1.232, 4.141, 10.332], [6.827, 10.071, 3.863], [9.67, 0.923, 2.808], [1.271, 0.045, 0.138]], "Ta": [[4.487, 6.501, 6.068], [5.458, 11.397, 1.745], [10.292, 0.117, 5.245], [1.998, 4.277, 7.702], [7.876, 9.844, 6.842], [9.265, 9.5, 0.061], [1.226, 6.774, 3.176], [3.165, 3.7, 0.462], [10.786, 3.738, 8.864], [8.996, 2.969, 1.738], [6.84, 4.644, 6.196], [2.977, 8.981, 4.488], [8.359, 2.606, 10.585], [8.766, 5.559, 4.066], [5.731, 0.452, 10.433], [1.249, 7.215, 6.291], [2.624, 2.678, 5.047], [11.581, 4.674, 5.295], [8.518, 1.864, 7.527], [2.971, 11.153, 9.443], [5.743, 0.146, 7.335], [9.455, 10.088, 2.858], [0.235, 2.799, 0.692], [5.168, 7.589, 10.35], [9.732, 8.614, 8.763]], "W": [[1.227, 1.732, 9.641], [7.941, 4.76, 8.888], [5.39, 9.779, 8.887], [4.996, 8.83, 2.619], [3.789, 2.824, 9.619], [5.86, 2.102, 5.463], [7.836, 5.222, 1.339], [3.511, 1.041, 0.165], [10.283, 4.992, 11.412], [10.479, 9.083, 6.139], [6.579, 9.543, 0.092], [3.39, 7.695, 8.239], [0.281, 0.08, 2.559], [10.851, 4.752, 2.555], [0.673, 6.261, 9.021], [1.066, 5.967, 0.518], [3.144, 1.415, 7.308], [6.183, 2.61, 8.579], [5.978, 4.871, 10.915], [4.452, 11.522, 4.604], [8.232, 11.288, 9.581], [4.554, 2.186, 2.784], [3.27, 10.177, 6.99], [2.235, 8.378, 10.676], [7.769, 8.116, 2.279], [11.486, 10.538, 10.022], [8.224, 6.98, 10.976], [11.627, 2.404, 3.75], [9.407, 6.674, 6.658], [10.394, 0.42, 0.269], [4.6, 4.397, 4.266], [0.785, 11.568, 7.536], [7.22, 1.003, 3.328], [7.898, 0.307, 0.783], [2.837, 11.003, 2.346], [5.421, 9.123, 5.888], [0.317, 9.271, 3.76], [3.123, 5.714, 10.137], [10.219, 7.288, 1.897], [11.134, 7.702, 10.819], [0.063, 2.271, 6.651], [3.712, 6.398, 1.13], [0.879, 8.935, 8.346], [6.721, 7.285, 7.926], [6.169, 2.478, 0.642], [5.081, 5.31, 8.478], [6.156, 6.26, 3.415], [0.26, 9.427, 1.045], [2.028, 4.301, 2.853], [1.697, 0.187, 4.939], [9.079, 2.695, 4.685]]}}, "structure_relaxed_by_dft": {"cubic_cell_side_angstrom": 11.635, "positions_angstrom": {"P": [[7.476, 8.93, 9.602], [10.722, 7.206, 4.548], [7.664, 0.517, 5.65], [1.154, 9.672, 5.98], [6.112, 7.05, 0.902], [3.793, 6.915, 3.601], [9.857, 6.174, 9.193]], "Si": [[2.552, 8.56, 1.663], [2.134, 1.838, 2.368], [7.294, 7.353, 5.517], [4.358, 3.716, 6.769], [9.374, 4.162, 6.679], [9.977, 11.045, 7.793], [10.378, 1.223, 9.412], [4.122, 10.043, 11.465], [5.433, 4.511, 1.742], [6.967, 3.666, 3.526], [2.41, 5.192, 5.259], [1.278, 4.07, 10.339], [6.889, 10.11, 3.844], [9.656, 0.891, 2.77], [1.26, 0.065, 0.078]], "Ta": [[4.432, 6.532, 6.1], [5.455, 11.394, 1.709], [10.155, 0.178, 5.26], [1.936, 4.185, 7.691], [7.876, 9.897, 6.801], [9.265, 9.498, 0.052], [1.231, 6.735, 3.229], [3.203, 3.738, 0.558], [10.803, 3.684, 8.888], [8.981, 2.992, 1.753], [6.81, 4.687, 6.194], [2.999, 9.004, 4.482], [8.356, 2.587, 10.576], [8.805, 5.616, 4.159], [5.737, 0.483, 10.393], [1.204, 7.154, 6.285], [2.674, 2.611, 5.042], [11.569, 4.654, 5.361], [8.535, 1.85, 7.561], [2.969, 11.196, 9.423], [5.738, 0.109, 7.286], [9.529, 10.03, 2.923], [0.229, 2.811, 0.712], [5.189, 7.559, 10.385], [9.702, 8.607, 8.752]], "W": [[1.215, 1.688, 9.514], [7.95, 4.782, 8.851], [5.364, 9.793, 8.901], [5.052, 8.82, 2.687], [3.791, 2.858, 9.655], [5.795, 2.156, 5.466], [7.919, 5.317, 1.416], [3.469, 1.088, 0.123], [10.257, 4.97, 11.404], [10.496, 9.155, 6.109], [6.583, 9.566, 0.083], [3.365, 7.698, 8.274], [0.292, 0.08, 2.54], [10.865, 4.759, 2.569], [0.694, 6.227, 9.039], [1.065, 5.892, 0.547], [3.176, 1.405, 7.306], [6.111, 2.634, 8.53], [6.049, 4.873, 10.879], [4.347, 11.575, 4.591], [8.242, 11.29, 9.576], [4.589, 2.18, 2.79], [3.277, 10.145, 6.989], [2.279, 8.301, 10.726], [7.791, 8.164, 2.187], [11.476, 10.516, 10.0], [8.23, 6.951, 10.908], [11.633, 2.376, 3.773], [9.444, 6.683, 6.657], [10.384, 0.381, 0.277], [4.552, 4.464, 4.159], [0.74, 11.491, 7.497], [7.218, 1.043, 3.315], [7.868, 0.296, 0.788], [2.845, 10.985, 2.287], [5.451, 9.123, 5.827], [0.364, 9.263, 3.728], [3.106, 5.748, 10.174], [10.213, 7.257, 1.834], [11.197, 7.698, 10.836], [0.01, 2.213, 6.64], [3.719, 6.346, 1.244], [0.834, 8.891, 8.315], [6.739, 7.267, 7.989], [6.129, 2.436, 0.596], [5.067, 5.338, 8.492], [6.22, 6.332, 3.451], [0.264, 9.493, 1.032], [1.984, 4.259, 2.902], [1.634, 0.179, 4.917], [9.098, 2.732, 4.669]]}}, "run_times": ["tight r²SCAN relaxation in our DFT code, 6 runs (98 to 102 atoms): 25 to 76 s each on 16 vCPUs (AMD EPYC, Intel Xeon).", "r²SCAN relaxations in our DFT code at a strain of each sign, 36 runs (98 to 102 atoms): 63 to 166 s each on 16 vCPUs (AMD EPYC, Intel Xeon)."]}